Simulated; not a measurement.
{"formula": "Er2CdS4", "space_group": "Fd-3m", "property": "the gap's shift by zero-point motion and by warming, and its slope", "method": {"name": "the gap with temperature, starting from the crystal as relaxed in r²SCAN", "program": "VASP 6.6.1; our DFT code; the learned potential PET-OMat", "settings": {"functional": "r2SCAN"}, "run_in": "r²SCAN", "by_quantity": ["band gap: r²SCAN's gap plus its shift to 300 K, by r²SCAN's harmonic phonons, and in part a learned potential's expansion of a structure that it relaxed and DFT didn't", "slope of the gap with temperature, zero-point shift of the gap: r²SCAN's harmonic phonons, and in part a learned potential's expansion of a structure that it relaxed and DFT didn't"], "in_general": "Second-order perturbation theory (Allen, Heine and Cardona, non-adiabatic) shifts the ground state's band edges by PBEsol's or r²SCAN's harmonic phonons, corrected for long polar waves. Thermal expansion comes from a learned potential, which relaxes the crystal itself, and its effect from the ground state's method. Anharmonicity, spin–orbit coupling and excitons are omitted. PBE's zero-point shifts mostly lie within 25% of measured ones (Miglio and others, 2020), and slopes are usually too gentle. A run that names no functional takes r²SCAN where the tool allows that for the crystal, and otherwise PBEsol. In our tests on 15 crystals, r²SCAN's zero-point shifts were 40% over measured ones at the median. PBEsol's shifts are ABINIT's or Quantum ESPRESSO 7.5's, with our own pseudopotentials. r²SCAN's are VASP's, from displaced supercells. Our scripts join the sums and work out α, the expansion, supercells' force constants and, outside ABINIT, the longest waves.", "caveats": ["Our PAW files hold the 4f electrons of Er in the core, as those of a trivalent ion, so its 4f moments and levels are left out unless a method treats that shell by name."]}, "caution": "Some of these results are doubtful; see the notes after them.", "structure": {"origin_choice": 2, "cell": {"a": 11.155}, "sites": [["Er", "16c", 0, 0, 0], ["Cd", "8b", 0.375, 0.375, 0.375], ["S", "32e", 0.2425, 0.2425, 0.2425]], "relaxed_in": "r²SCAN", "starting_structure": "a measured one from the Crystallography Open Database"}, "values": {"zero-point_shift_of_the_gap_with_r²SCAN's_phonons_in_meV": -103, "shift_of_the_gap_at_300_K_from_the_static_crystal's_with_r²SCAN's_phonons_in_meV": -121, "change_of_the_gap_with_temperature_near_300_K_with_r²SCAN's_phonons_in_meV/K": -0.141, "change_of_the_gap_with_temperature_near_300_K_at_a_fixed_lattice_with_r²SCAN's_phonons_in_meV/K": -0.16, "zero-point_shift_of_the_gap_at_a_fixed_lattice_with_r²SCAN's_phonons_in_meV": -107, "shift_of_the_gap_at_300_K_at_a_fixed_lattice_with_r²SCAN's_phonons_in_meV": -129, "band_gap_at_300_K_with_r²SCAN's_phonons_in_eV": 1.45, "Fröhlich_coupling_α_of_the_more_strongly_coupled_carrier_with_r²SCAN's_phonons": 2.0}, "notes_on_the_results": {"notes": ["The gap with temperature, by the non-adiabatic theory of Allen, Heine and Cardona in VASP, with r²SCAN's electrons and harmonic phonons in the ground state's own cell. Between the ground state's band edges this calculation has a gap of 1.58 eV.", "At a fixed lattice, zero-point motion moves the valence edge (at Γ) by +76 meV and the conduction edge (at Γ) by −31, and so the gap by −107. At 300 K these are +120, −8 and −129 meV.", "For comparison, the long-range field of polar phonons alone would bind a hole by 73 meV (α = 2, with ⟨√m⟩² = 0.96 electron masses), and an electron by 38 meV (α = 1.1, with ⟨√m⟩² = 0.26 electron masses). That is Fröhlich's αħω, with ε∞ = 5.6, ε₀ = 13.5 and a mean polar phonon of 35 meV. The Born charges and ε∞ are by perturbation theory in our DFT code, with r²SCAN.", "The phonons' mean energy is 22 meV. The atoms' root mean square displacements along one axis at 0 and 300 K are, in pm: S 5.1 and 9.7; Cd 4.3 and 11.1; Er 3.6 and 9.9.", "The thermal expansion is by the quasi-harmonic approximation to first order, in the learned potential PET-OMat, on a structure that the potential relaxed and DFT didn't. Put on the ground state's own cell, it changes the volume by +0.44% at 0 K and +0.94% at 300 K. In r²SCAN that moves the gap by +4 and +8 meV, with a slope of +0.019 meV/K near 300 K. Such potentials' expansions are typically 10 to 20% off measurement. No other learned potential that this tool uses knows all its elements, to check that by.", "In all, the gap lies −103 meV from the static crystal's at 0 K, and −121 meV at 300 K. Near 300 K it changes by −0.141 meV/K: −0.160 by vibrations and +0.019 by expansion. With r²SCAN's static gap of 1.58 eV, that leaves 1.45 eV at 300 K.", "The phonons were calculated in one supercell, of 56 atoms and with one wave vector for its electrons, and interpolated to a mesh of 10×10×10, with a correction for longer polar waves. Halving that mesh moves the shifts at 0 and 300 K by 32 and 25 meV, and the slope by 0.04 meV/K, so they are rough. The sum's broadening, of 20 meV, makes the polar phonons' part of the slope a tenth or two too steep."], "on_the_method": {"caveats": ["The phonons were calculated in one supercell, of 56 atoms and with one wave vector for its electrons, and interpolated to a mesh of 10×10×10, with a correction for longer polar waves. Halving that mesh moves the shifts at 0 and 300 K by 32 and 25 meV, and the slope by 0.04 meV/K, so they are rough.", "Its expansion is a learned potential's. Such potentials' expansions are typically 10 to 20% off measurement."]}}, "run_times": {"this_calculation": ["Our DFT code, r²SCAN single point, 5 runs (14 atoms): from 12 s (4×4×4 k-mesh) to 39 s (5×5×5 k-mesh) on 4 vCPUs (Intel Xeon), summing to 1.9 min.", "Our DFT code, r²SCAN DFPT permittivity and Born charges with their ground state (14 atoms, 4×4×4 k-mesh, 6×6×6 k-mesh for the field's response in a reduced basis): 63 s on 16 vCPUs (AMD EPYC).", "The learned potential PET-OMat, relaxation, and quasi-harmonic phonons in supercells (14-atom unit cell): 99 s on 4 vCPUs (AMD EPYC).", "Our DFT code, r²SCAN single point with band energies, 4 runs (14 atoms, 3×3×3 k-mesh, bands at 8 k-points): 10 to 31 s each on 4 vCPUs (Intel Xeon), summing to 1.7 min."]}}